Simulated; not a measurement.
{"formula": "Ag2FeF5", "space_group": "Immm", "property": "infrared spectrum", "method": {"name": "r²SCAN+U (U = 2.5 eV on Fe), from the harmonic vibrations at Γ and the Born charges, with those charges from Berry phases, and with the electronic permittivity in HSE06", "program": "dft", "known_error": "In our tests of r²SCAN on 200 measured infrared and Raman lines of 41 crystals, half of the frequencies were within 1.6% and nine in ten within 7%, soft ones worst, but no intensity was compared with a measurement; none of those tests was on a magnet."}, "notes": ["In our tests HSE06's electronic permittivity was 5% below the measured one in MnO, and 7 to 25% below PBEsol+U's in four oxides.", "By symmetry, the optical modes are 3Ag + B1g + 2B2g + 3B3g, seen in Raman spectra alone; 4B1u + 4B2u + 3B3u, seen in infrared spectra alone; and Au, seen in neither.", "Only a few kinds of bond are examined in naming a mode's motion, so it may also stretch others.", "The magnetic order has less symmetry than the atoms, and the modes are averaged over its domains, so any splitting that it causes is left out.", "The lines are at their harmonic, transverse frequencies. Stability away from Γ wasn't calculated. Intensities are areas, averaged over directions and for a mole of the formula as it's written. A relative one has the largest as 100, and is null where symmetry forbids the line. Brackets give the direction of the field that is absorbed. Only the main shares of the kinetic energy are given.", "The remaining notes are on the crystal's structure and ground state.", "In our tests on five chlorides and bromides, the gap in r²SCAN with a U was up to 1.5 eV too narrow. We have tested no fluoride, whose gap may be several eV too narrow.", "r²SCAN+U can choose the wrong magnetic order, or give one to a crystal that really has none."], "caution": "Some of these results are doubtful; see the notes after them.", "structure": {"cell": {"a": 3.91, "b": 5.593, "c": 10.06}, "sites": [["Ag", "4i", 0, 0, 0.3527], ["Fe", "2a", 0, 0, 0], ["F", "2b", 0, 0.5, 0.5], ["F", "8l", 0, 0.2433, 0.1355]], "relaxed_in": "r²SCAN+U (U = 2.5 eV on Fe)", "starting_structure": "a calculated one from the Alexandria database"}, "values": {"infrared_active_lines": 11, "strongest_line_cm-1": 449, "its_intensity_km_per_mol": 555, "total_intensity_km_per_mol": 2174, "highest_polar_longitudinal_frequency_cm-1": 579, "lines": [{"frequency_cm-1": 75, "symmetry": "B2g", "relative_intensity": null, "raman_active": true, "kinetic_energy": "Ag 92%"}, {"frequency_cm-1": 84, "symmetry": "B3g", "relative_intensity": null, "raman_active": true, "kinetic_energy": "Ag 55%, F 45%"}, {"frequency_cm-1": 91, "symmetry": "Ag", "relative_intensity": null, "raman_active": true, "kinetic_energy": "Ag 100%"}, {"frequency_cm-1": 93, "symmetry": "B1u (∥ c)", "relative_intensity": 14, "raman_active": false, "kinetic_energy": "F 48%, Ag 38%"}, {"frequency_cm-1": 106, "symmetry": "B2u (∥ b)", "relative_intensity": 14, "raman_active": false, "kinetic_energy": "F 57%, Ag 30%"}, {"frequency_cm-1": 115, "symmetry": "B3g", "relative_intensity": null, "raman_active": true, "kinetic_energy": "F 55%, Ag 45%"}, {"frequency_cm-1": 126, "symmetry": "B3u (∥ a)", "relative_intensity": 0, "raman_active": false, "kinetic_energy": "Fe 53%, Ag 33%"}, {"frequency_cm-1": 135, "symmetry": "Au", "relative_intensity": null, "raman_active": false, "kinetic_energy": "F 100%"}, {"frequency_cm-1": 167, "symmetry": "B2u (∥ b)", "relative_intensity": 10, "raman_active": false, "kinetic_energy": "F 87%"}, {"frequency_cm-1": 175, "symmetry": "B1g", "relative_intensity": null, "raman_active": true, "kinetic_energy": "F 100%"}, {"frequency_cm-1": 182, "symmetry": "B1u (∥ c)", "relative_intensity": 5, "raman_active": false, "kinetic_energy": "F 96%"}, {"frequency_cm-1": 235, "symmetry": "B3u (∥ a)", "relative_intensity": 79, "raman_active": false, "kinetic_energy": "F 73%, Fe 19%"}, {"frequency_cm-1": 237, "symmetry": "B2u (∥ b)", "relative_intensity": 19, "raman_active": false, "kinetic_energy": "F 68%, Fe 32%"}, {"frequency_cm-1": 244, "symmetry": "B2g", "relative_intensity": null, "raman_active": true, "kinetic_energy": "F 92%"}, {"frequency_cm-1": 264, "symmetry": "B1u (∥ c)", "relative_intensity": 30, "raman_active": false, "kinetic_energy": "F 63%, Fe 37%"}, {"frequency_cm-1": 267, "symmetry": "Ag", "relative_intensity": null, "raman_active": true, "kinetic_energy": "F 100%"}, {"frequency_cm-1": 370, "symmetry": "B3g", "relative_intensity": null, "raman_active": true, "kinetic_energy": "F 100%", "motion": "stretches Fe–F"}, {"frequency_cm-1": 449, "symmetry": "B2u (∥ b)", "relative_intensity": 100, "raman_active": false, "kinetic_energy": "F 63%, Fe 37%", "motion": "stretches Fe–F"}, {"frequency_cm-1": 472, "symmetry": "B1u (∥ c)", "relative_intensity": 57, "raman_active": false, "kinetic_energy": "F 68%, Fe 32%", "motion": "stretches Fe–F"}, {"frequency_cm-1": 493, "symmetry": "Ag", "relative_intensity": null, "raman_active": true, "kinetic_energy": "F 100%", "motion": "stretches Fe–F"}, {"frequency_cm-1": 507, "symmetry": "B3u (∥ a)", "relative_intensity": 63, "raman_active": false, "kinetic_energy": "F 87%", "motion": "stretches Fe–F"}]}, "ground_state": {"method": "r²SCAN+U", "program": "dft", "energy_above_hull_meV_per_atom": 0, "magnetic_order": "antiferromagnetic"}, "notes_on_the_results": {"notes": ["Those differ slightly, which adds to the error of any difference between the runs, and can by itself fail a check.", "The Born charges, as means over directions and each element's atoms, are 1.40 for Ag, 3.56 for Fe and −1.27 for F. A line's dipole needn't follow from the mean Born charges, since their principal values run from −2.44 to −0.62 for F.", "The remaining notes are on the crystal's structure and ground state.", "The crystal's relaxation began in space group C2/c with 16 atoms in the primitive cell, and ended within 0.03 Å of the higher symmetry of space group Immm."]}, "run_times": {"this_property": ["r²SCAN+U finite-difference Γ-point phonons with their ground state (16 atoms, 80 k-points, spin-polarised): 13 min on 16 vCPUs (AMD EPYC).", "r²SCAN+U single point with Berry-phase polarisation, 4 runs (16 atoms, 5×5×5 k-mesh, spin-polarised): 82 s to 2.0 min each on 16 vCPUs, summing to 7.3 min.", "r²SCAN+U single point with Berry-phase polarisation, 21 runs (16 atoms, 5×5×5 k-mesh, spin-polarised): 20 to 34 s each on 16 vCPUs, summing to 9.2 min.", "HSE06 single point (16 atoms, 3×3×3 k-mesh, spin-polarised): 24 s on 16 vCPUs (AMD EPYC).", "HSE06 DFPT permittivity and Born charges with their ground state (16 atoms, 3×3×3 k-mesh, spin-polarised): 9.8 min on 32 vCPUs (AMD EPYC).", "Together these used 13 vCPU-hours."]}}